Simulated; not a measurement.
{"step": "a step that breaks In1–O121, In6–O126, Al190–O228 and O262–H264 and forms In1–O126, In2–O121, In3–O118 and O165–H264, which the search gave in place of In• + HF → In–F + H", "site": "a dangling bond on In, backed by two P and one O", "place": "0.4 Å into the InP from interface 2, the lower cation-terminated (001) face of InP under Al₂O₃", "stack": "Al₂O₃ on In-terminated InP(001)", "model": "The clean cell has 262 atoms and is 11.8 × 11.8 Å in the plane. It repeats 19 Å of InP and 13 Å of amorphous Al₂O₃, with no vacuum. The cell is a periodic stack of 19 Å of InP(001), at its own r²SCAN lattice in the plane, and 13 Å of amorphous Al₂O₃, of about 3.2 g/cm³. The channel's two faces have 34 In–O and 2 In–H bonds. The film has just enough oxygen to close every shell. The learned potentials NEP89 and PET-MAD melted the film and cooled it over about 140 ps, with restraints that kept the faces' chosen bonds, the layers and a small dipole, and kept it from crystallising. It was chosen from several such quenches for a clean gap and a weak field in the channel, in r²SCAN, as Al₂O₃ on cation-terminated In₀.₅Ga₀.₅As(001), whose elements were then changed. r²SCAN made and undid 12 defects in it, to let it settle, and relaxed its atoms and its period. A real interface has many local structures, and this is only one model. The disorder of so small a cell leaves a built-in field of about 0.5 V/nm in the film, in HSE06, which shifts its levels with depth.", "method": "Plane-wave PAW DFT in our DFT code, with waves that fade out about a cutoff of 510 eV and end at 561, the one k-point (¼, ¼, ¼) and 0.01 eV of Gaussian smearing. A model of springs sketched routes for this step, with its possible partners and the sides from which they meet. PET-MAD and another learned potential followed those, and proposed 3 routes. The meta-GGA r²SCAN took a single point at each one's top, and relaxed the ends of each, with all atoms free in a fixed lattice. It ran a climbing-image nudged elastic band of five inner images on 1 of them. The screened hybrid HSE06 then relaxed that route's ends and band again. The values in the double range-separated hybrid HISS and the long-range corrected hybrid LC-ωPBE are single points on HSE06's structures. The values in r²SCAN+rVV10 and the GGA RPBE are single points on r²SCAN's structures. The periodic images of each stage's fitted dipole are removed by this study's own model of layered dielectrics. Every functional's start, top and end were solved with a search for lower electronic states. This is one step at one site of one model, and another mechanism can be lower. The energies have no vibrations, tunnelling or temperature.", "known_errors": "Against 10 measured activation energies of H₂'s reaction with dangling bonds and of the H's loss, with zero-point terms, HSE06 was 0.35 eV off on average (16% of their size). That missed our marks, but beat predicting no change between like cases. The others' mean misses were: HISS 0.36 eV (17%), r²SCAN 0.39 eV (18%). At the Si and Ge of a channel, its barriers counted from H₂ in the gas were on average 0.33 eV too low (21%), and its energies to free an H atom 0.48 eV too high (18%). Some of the measured barriers count from H₂ dissolved in the oxide, which could move that first error by 0.1 eV (6%) either way. Those are all in Si, SiGe, SiC or SiO₂, and no other material's, passivant's or step's energy was checked. In 162 cases drawn at random, a wider search from another seed found a top over 0.1 eV lower in r²SCAN for 11, by up to 1.05 eV (65% of its barrier). In 124 cases, VASP's r²SCAN barrier on the same structures differed by 0.01 eV on average (0.9%). A site alone was relaxed once from the clean stack's structure, with no search for lower forms. ", "notes": ["The path was begun for the named step, so a more direct one between these ends can be much lower.", "In HSE06 and r²SCAN the step between the relaxed ends differs from its name, as F263–H264 is parted at both ends.", "In HSE06 and r²SCAN the H that is given off ends bonded to O165, and not as a free atom.", "In r²SCAN the start reacted as it relaxed, so it was relaxed again with In2–F263 held apart, at about a learned potential's distance. It is no minimum, and energies that count from it depend on that distance.", "The two paths differ in whether In6–O126, In1–O126, In3–O118 and In2–F263 change, so some of the functionals' spread may come from that.", "In HSE06, HISS, r²SCAN, r²SCAN+rVV10 and RPBE the start has an electron in the stack's own bands, or on atoms further from the site. Its energy then may depend on this thin cell, so no barrier or reaction energy uses it.", "In HSE06, r²SCAN, r²SCAN+rVV10 and RPBE the end has an electron in the stack's own bands, or on atoms further from the site. Its energy then may depend on this thin cell, so no barrier or reaction energy uses it.", "In HISS and LC-ωPBE the end has spin or a change of bonds elsewhere in the stack. Its energy then depends on this thin cell, so no barrier or reaction energy uses it.", "In LC-ωPBE the start has spin or a change of bonds elsewhere in the stack. Its energy then depends on this thin cell, so no barrier or reaction energy uses it."], "conventions": "The reaction energy is the end's less the start's. Each is this route's own local minimum, with the reactants or the products side by side, and their lowest form can lie well under it. Atoms keep their numbers in the clean stack, but for added ones and the site's own H, which follow those, and z runs across the layers. Each near atom is given in one periodic image, so a bond may cross the cell's edge. An IAO charge is an atom's charge in our DFT code's intrinsic atomic orbitals.", "bonds_in_HSE06": {"broken": ["In1–O121", "In6–O126", "Al190–O228", "O262–H264"], "formed": ["In1–O126", "In2–O121", "In3–O118", "O165–H264"]}, "paths": {"HSE06": {"distance_along_it_angstrom": [0.0, 2.74, 5.56, 7.85, 10.1, 12.49, 14.63], "uncorrected_energy_eV": [0.0, 1.2, 1.2, 1.33, 1.52, 1.85, -0.16], "lengths_angstrom": {"In1–O121": [2.4, 2.95, 2.94, 2.95, 2.94, 2.93, 2.86], "In1–O126": [2.69, 2.82, 2.81, 2.82, 2.84, 2.81, 2.36], "In2–O121": [2.9, 2.37, 2.29, 2.3, 2.31, 2.27, 2.3], "In2–F263": [2.31, 2.7, 2.4, 2.18, 2.25, 2.22, 2.22], "In3–O118": [2.92, 2.33, 2.37, 2.3, 2.41, 2.36, 2.45], "In6–O126": [2.23, 2.2, 2.18, 2.15, 2.11, 2.26, 2.66], "O165–H264": [3.5, 4.37, 4.38, 4.12, 4.13, 2.21, 0.97], "Al190–O228": [1.98, 2.64, 2.71, 2.89, 2.65, 2.6, 2.47], "O262–H264": [0.98, 3.09, 4.61, 4.24, 5.31, 4.06, 2.64], "F263–H264": [1.76, 0.93, 2.63, 2.65, 3.78, 3.75, 3.5]}}, "r²SCAN": {"distance_along_it_angstrom": [0.0, 2.3, 5.18, 7.52, 9.66, 11.31, 13.01], "uncorrected_energy_eV": [0.0, 1.21, 1.06, 1.12, 1.73, 1.23, -0.18], "lengths_angstrom": {"In1–O121": [2.42, 2.78, 2.81, 2.83, 2.65, 2.78, 2.73], "In2–O121": [2.87, 2.45, 2.33, 2.33, 2.38, 2.33, 2.35], "In2–F263": [2.71, 2.67, 2.35, 2.18, 2.2, 2.21, 2.21], "O165–H264": [3.58, 4.25, 4.39, 3.97, 2.88, 1.43, 0.98], "Al190–O228": [1.99, 2.6, 2.71, 2.86, 2.59, 2.56, 2.42], "O262–H264": [0.99, 2.8, 4.62, 4.01, 3.59, 3.85, 2.65], "F263–H264": [1.63, 0.94, 2.7, 2.58, 2.8, 4.0, 3.47]}}}, "hydrogen's_vibrations_in_r²SCAN": {"moving_atoms_with_all_others_held": ["H264"], "harmonic_modes_per_cm": {"start": [911, 1072, 3114], "top": [196, 511, 723], "end": [586, 1118, 3373]}, "note": "The top's unstable mode needs atoms that are held here, so it isn't among these, and the top's zero-point term keeps a mode too many.", "zero_point_energy_to_add_eV": {"barrier": {"H": -0.227, "D": -0.161}, "reverse_barrier": {"H": -0.226, "D": -0.16}, "reaction_energy": {"H": -0.001, "D": -0.001}}}, "electrons_in_HSE06": {"gap of InP, eV": 1.32, "start": {"iao_charges": {"F263": -0.58, "H264": 0.41, "In2": 0.84}, "hirshfeld_spins": {"In7": 0.3, "P15": 0.1, "O117": 0.08, "P10": 0.08}}, "top": {"iao_charges": {"F263": -0.57, "H264": 0.01, "In2": 0.91}, "hirshfeld_spins": {"H264": 0.29, "P13": 0.27, "O165": 0.11, "In6": 0.09}, "localised orbitals over the valence edge of InP": [{"eV": 1.1, "spin": "down", "filling": 0.0, "largest_shares": {"H264": 0.28, "P13": 0.24, "O165": 0.08, "In6": 0.06}}]}, "end": {"iao_charges": {"F263": -0.57, "H264": 0.39, "In2": 0.9}, "hirshfeld_spins": {"In6": 0.36, "P13": 0.09, "P14": 0.08, "O126": 0.07}}}, "ends_in_HSE06": {"start": [{"atom": "F263", "bonds_angstrom": {"In2": 2.312, "In5": 2.392}, "bond_angles_degrees": [144.3]}, {"atom": "H264", "bonds_angstrom": {"O262": 0.979}}, {"atom": "In2", "bonds_angstrom": {"O118": 2.087, "F263": 2.312, "P9": 2.511, "P10": 2.542}, "bond_angles_degrees": [91.0, 95.8, 97.9, 119.8, 120.9, 132.3]}], "end": [{"atom": "F263", "bonds_angstrom": {"In5": 2.202, "In2": 2.217}, "bond_angles_degrees": [159.2]}, {"atom": "H264", "bonds_angstrom": {"O165": 0.975}}, {"atom": "In2", "bonds_angstrom": {"O118": 2.207, "F263": 2.217, "O121": 2.296, "P9": 2.517, "P10": 2.611}}]}, "near_atoms_in_HSE06_angstrom": {"start": {"H264": [-3.08, -0.04, -1.16], "In6": [1.09, 1.43, 0.94], "O165": [0.23, 0.45, -2.2], "O260": [0.93, -1.87, -1.81], "O117": [0.03, 2.62, -0.39], "O126": [2.66, 0.27, -0.13], "O125": [-1.86, -1.97, -0.87], "In5": [-1.98, -1.48, 1.18], "Al220": [-0.24, -2.73, -0.81], "Al135": [-0.38, 2.04, -2.01], "Al242": [0.11, -0.95, -3.3], "F263": [-3.58, 0.18, 0.51], "O153": [-2.14, 2.44, -2.2], "O262": [-3.34, -0.12, -2.1], "Al190": [-2.86, -2.27, -2.36], "O215": [-1.36, -2.0, -3.51], "Al197": [4.16, 1.26, -0.66], "In1": [4.31, -1.58, 0.9], "Al142": [-3.49, 1.48, -2.96], "P10": [-3.46, 3.14, 2.31], "O236": [-4.59, -2.13, -1.6], "O228": [-2.4, -4.2, -2.3], "O118": [4.92, 2.45, 0.36], "Al258": [-5.27, -0.37, -1.95], "O121": [5.33, -0.1, -0.69], "In2": [-5.22, 1.62, 1.28], "In3": [3.4, 4.85, 1.03], "P9": [5.32, -0.03, 2.68], "O249": [-5.21, 1.53, -2.48], "O243": [-3.67, 0.73, -4.67]}, "top, those over 0.1 Å from the start": {"H264": [0.0, 0.0, 0.0], "In6": [0.97, 1.31, 0.91], "O165": [0.23, 0.57, -2.12], "O260": [0.94, -1.78, -1.75], "O117": [-0.18, 2.72, -0.24], "In5": [-2.09, -1.51, 1.15], "Al135": [-0.43, 2.15, -1.94], "Al242": [0.13, -0.85, -3.25], "F263": [-3.66, -0.01, 0.81], "O262": [-3.39, -0.05, -2.23], "Al190": [-2.91, -1.77, -2.34], "O215": [-1.35, -1.86, -3.46], "Al197": [4.12, 1.37, -0.65], "In1": [4.18, -1.77, 1.06], "P10": [-3.53, 2.93, 2.22], "O236": [-4.61, -2.0, -1.54], "O228": [-2.19, -4.28, -2.24], "O118": [4.75, 2.61, 0.43], "Al258": [-5.18, -0.2, -1.94], "O121": [5.52, 0.24, -0.6], "In2": [-5.34, 1.41, 1.1], "In3": [3.51, 4.55, 0.95], "P9": [5.24, -0.11, 2.68], "O249": [-5.19, 1.67, -2.53], "O243": [-3.68, 0.81, -4.75]}, "end, those over 0.1 Å from the start": {"H264": [-0.88, -0.04, -1.44], "In6": [0.98, 1.43, 1.0], "O165": [-0.36, 0.49, -2.07], "O260": [0.94, -1.64, -1.77], "O117": [-0.33, 2.76, -0.17], "O126": [2.96, 0.05, -0.11], "O125": [-1.76, -1.75, -0.91], "Al135": [-0.58, 2.25, -1.85], "F263": [-3.59, 0.06, 0.77], "O153": [-2.27, 2.57, -2.16], "O262": [-3.37, -0.07, -2.3], "Al190": [-2.89, -1.83, -2.36], "In1": [4.16, -1.64, 1.03], "P10": [-3.53, 2.98, 2.29], "O236": [-4.58, -2.03, -1.56], "O228": [-2.23, -4.21, -2.2], "O118": [4.77, 2.58, 0.44], "Al258": [-5.15, -0.24, -1.95], "O121": [5.62, 0.21, -0.59], "In2": [-5.29, 1.43, 1.13], "In3": [3.5, 4.6, 0.99], "O249": [-5.21, 1.64, -2.56], "O243": [-3.68, 0.84, -4.77]}}, "other_routes_in_r²SCAN": ["Its end relaxed to quite another structure."], "run_times": ["r²SCAN relaxation in our DFT code (262 atoms): 101 s on 16 vCPUs (AMD EPYC).", "r²SCAN single point with a search for lower states in our DFT code, 4 runs (261 to 263 atoms): 168 to 681 s each on 16 vCPUs (AMD EPYC, Intel Xeon).", "sketches of the reaction's routes from a model of springs: 5 s on 2 vCPUs (AMD EPYC).", "searches for saddles and their ends with a learned potential, and not DFT (263 atoms): 78 s on one shared H100.", "search of the reaction's routes with the learned potential PET-MAD (263 atoms): 1,015 s on 16 vCPUs (AMD EPYC).", "r²SCAN single point in our DFT code, 3 runs (263 atoms): 163 to 261 s each on 16 vCPUs (Intel Xeon).", "r²SCAN relaxation of a reaction's end in our DFT code, 10 runs (261 to 263 atoms): 207 to 1,995 s each on 16 vCPUs (AMD EPYC, Intel Xeon).", "r²SCAN elastic band in our DFT code (263 atoms): 4,915 s on 32 vCPUs (AMD EPYC).", "r²SCAN single point with a search for lower states in our DFT code, 2 runs (263 atoms): 25 to 27 s each on one H100.", "r²SCAN relaxation of a reaction's end in our DFT code (262 atoms): 13 s on one H100.", "HSE06 relaxation in our DFT code (262 atoms): 233 s on 32 vCPUs (AMD EPYC).", "HSE06 single point with a search for lower states in our DFT code (262 atoms): 54 s on one H200.", "HSE06 relaxation of a reaction's end in our DFT code, 4 runs (261 to 263 atoms): 20 to 34 s each on one H100.", "HSE06 elastic band in our DFT code (263 atoms): 671 s on one H100.", "HSE06 single point with a search for lower states in our DFT code, 5 runs (261 to 263 atoms): 46 to 80 s each on one H100.", "HISS single point with a search for lower states in our DFT code, 5 runs (261 to 263 atoms): 63 to 96 s each on one H100.", "HISS single point with a search for lower states in our DFT code (262 atoms): 61 s on one H200.", "RPBE single point with a search for lower states in our DFT code, 6 runs (261 to 263 atoms): 147 to 1,934 s each on 16 vCPUs (AMD EPYC, Intel Xeon).", "r²SCAN+rVV10 single point with a search for lower states in our DFT code, 4 runs (261 to 263 atoms): 317 to 982 s each on 16 vCPUs (AMD EPYC, Intel Xeon).", "r²SCAN+rVV10 single point with a search for lower states in our DFT code, 2 runs (263 atoms): 24 to 27 s each on one H100.", "LC-ωPBE single point with a search for lower states in our DFT code, 6 runs (261 to 263 atoms): 102 to 220 s each on one H100.", "r²SCAN displacements of hydrogen in our DFT code, 3 runs (263 atoms): 580 to 1,102 s each on 16 vCPUs (AMD EPYC, Intel Xeon)."]}